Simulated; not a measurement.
{"formula": "C9H7ClN2S2", "space_group": "P2_1", "property": "band gap under pressure", "method": {"name": "r²SCAN+rVV10, from cells of slightly less and more volume with the shape and atoms relaxed, at 0 K", "program": "dft", "known_error": "In our tests of r²SCAN on nine mostly stiff crystals without moments, the gap's dE/d ln V was on average 1.0 eV from the measured one and its dE/dP 7 meV per GPa, though a soft crystal's error per GPa can be many times that."}, "notes": ["Its molecules, chains or layers are only weakly bound to one another, so the modulus, and any slope per GPa, is rough."], "caution": "Some of these results are doubtful; see the notes after them.", "structure": {"cell": {"a": 3.802, "b": 22.771, "c": 5.917, "beta": 102.98}, "sites": [["C", "2a", 0.0102, 0, 0.2033], ["C", "2a", 0.2625, 0.0865, 0.1967], ["C", "2a", 0.2683, 0.4357, 0.0753], ["C", "2a", 0.291, 0.0842, 0.4321], ["C", "2a", 0.2653, 0.8092, 0.5946], ["C", "2a", 0.2855, 0.7837, 0.8073], ["C", "2a", 0.4407, 0.3818, 0.1556], ["C", "2a", 0.4562, 0.1277, 0.6121], ["C", "2a", 0.4225, 0.8654, 0.6166], ["H", "2a", 0.139, 0.7883, 0.4326], ["H", "2a", 0.2398, 0.4674, 0.2086], ["H", "2a", 0.255, 0.1477, 0.6945], ["H", "2a", 0.3674, 0.1225, 0.1119], ["H", "2a", 0.3392, 0.6071, 0.2509], ["H", "2a", 0.4379, 0.8936, 0.4716], ["H", "2a", 0.4173, 0.6627, 0.4678], ["N", "2a", 0.1047, 0.0401, 0.0684], ["N", "2a", 0.1547, 0.447, 0.8568], ["S", "2a", 0.1144, 0.0184, 0.4959], ["S", "2a", 0.5052, 0.3271, 0.9649], ["Cl", "2a", 0.1271, 0.7158, 0.8563]], "relaxed_in": "r²SCAN+rVV10", "starting_structure": "a measured one from the Crystallography Open Database"}, "values": {"gap_slope_with_pressure_meV_per_GPa": -92.2, "gap_slope_with_log_volume_eV": 0.97, "least_direct_gap_slope_with_log_volume_eV": 0.99, "hydrostatic_bulk_modulus_GPa": 10.5}, "ground_state": {"method": "r²SCAN+rVV10", "program": "dft", "energy_above_hull_meV_per_atom": 323, "band_gap_eV": 1.86, "magnetic_order": "none"}, "notes_on_the_results": {"notes": ["With 2% less and more volume (steps of 0.02 in ln V), and the shape and atoms relaxed, the pressure changes by +0.23 and −0.19 GPa, which is a bulk modulus of 10.5 GPa. Each 1% of volume changes a by 0.40%, b by 0.23% and c by 0.37%, and the angles too.", "The r²SCAN+rVV10 gap changes by −21 meV when squeezed and by +18 meV when stretched, so dE/d ln V is 0.97 eV and dE/dP is −92.2 meV per GPa.", "The least direct gap changes by −21 meV when squeezed and by +18 meV when stretched, so its dE/d ln V is 0.99 eV and its dE/dP is −93.9 meV per GPa.", "A slope of under 1 eV in the volume is within the method's error, so even its sign is unsure.", "The remaining notes are on the crystal's structure and ground state.", "Its volume ends 7% smaller than in the measured structure from which it began. The calculation leaves out thermal and zero-point expansion.", "In our tests on crystals of molecules, so narrow a gap in r²SCAN+rVV10 was typically 25 to 40% narrower than HSE06's, which may itself be too narrow."]}, "run_times": {"this_property": ["r²SCAN+rVV10 relaxation in a fixed cell, 9 runs (42 atoms, 80 k-points): from 46 s (1 step) to 3.0 min (9 steps) on 16 vCPUs (Intel Xeon), summing to 18 min.", "r²SCAN+rVV10 single point with band energies, 3 runs (42 atoms, 21 k-points, bands at 53 k-points): 25 to 31 s each on 16 vCPUs (Intel Xeon), summing to 81 s.", "Together these used 5.2 vCPU-hours."]}}